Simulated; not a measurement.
{"property": "capture of carriers at a defect's level", "host": "bixbyite In₂O₃", "formula": "In2O3", "space_group": "Ia-3", "defect": "F on a site of O next to a vacancy of O", "symbol": "F_O–v_O", "level": "(+2/+1)", "series": ["Capture at the levels of F_O–v_O in bixbyite In₂O₃", "Capture at the (+2/+1) level of F_O in bixbyite In₂O₃, alone and with a neighbouring defect", "Capture at the (+2/+1) level of v_O in bixbyite In₂O₃, alone and with a neighbouring defect"], "method": "Every value is calculated by DFT, and not measured, in our plane-wave PAW DFT code. Each is under its method's name: the screened hybrid HSE06; DD-r²SCAN, which is r²SCAN with a share of 1/ε∞ = 0.232 of unscreened exact exchange; the middle-range hybrid HISS; or plain r²SCAN, whose gap is too narrow. The cell has 160 sites, on r²SCAN's lattice, with one mean-value k-point and smooth cutoffs centred on 510 eV (HSE06 and HISS) and 570 eV (DD-r²SCAN and r²SCAN). Each charge's start came from a search of many sites, shapes and spins in r²SCAN and HSE06, on an earlier build. HSE06 relaxed those starts. To find two states that a downhill path joins, one charge's structure is then given the other charge and relaxed. Each method relaxed both states at those spins, and followed each along the line through the minima, with closed shells kept unpolarised. Lower electronic states were searched for at both minima's structures, and not at the other points. The points take a looser SCF tolerance than the default, which moved a test's energy by under 0.2 meV. Where the carrier leaves its orbital on the defect, the difference of the two curves is extended as a straight line. Levels have Kumagai and Oba's correction (Phys. Rev. B 89, 195205), and count from that method's own band edges. The ions beyond the cell are added, as a second vibration that a point charge displaces, to the relaxation energies, Huang–Rhys factors, light, barriers and cross-sections. Cross-sections follow Alkauskas, Yan and Van de Walle (Phys. Rev. B 90, 075202), on each method's anharmonic curves. All take HSE06's electron–phonon coupling with the bands within 26 meV of the edge, uncorrected for the cell's charge, and a point charge's Sommerfeld factor at HSE06's harmonic mean mass. That analysis is by our own code. There is no spin–orbit coupling, dispersion term, vibrational entropy or narrowing of the gap by vibrations.", "lab_check": {"result": "This kind missed most of the marks that were set before it was compared with measurements. Only its levels passed. The figures are HSE06's, mostly for Si, Ge and GaN, and no gate oxide or silicon nitride was checked.", "levels": "Passed in HSE06 and DD-r²SCAN, and missed in the other two. 55 of 57 were found, and missed by 0.13 eV on average (10% of the gap), and by up to 0.67. DD-r²SCAN's missed by 0.13, HISS's by 0.18 and r²SCAN's by 0.28. Differences within a host missed by 0.14 eV, which is 90% of their mean size, though those over 0.2 eV had the right sign in 93% of pairs. The only three in oxides (Ga₂O₃ and ZnO) were all about 0.4 eV too shallow (34 to 71% of their depth). HSE06's gaps of GaN and AlN are 8% too narrow, and the other hybrids' 5 to 16% too wide. Oxides' gaps may be further off.", "relaxation_energies": "Missed. 20 were too large by 0.17 eV on average (53% of the measured mean), as an offset and not a factor, and the other hybrids' were larger still. In GaN about 0.07 eV of that comes from how the measured ones are defined. Changes within a host were good to 28%, and those over 0.1 eV had the right sign in 96% of pairs. Ten phonon energies were 37% too low, largely as they leave out the ions beyond the cell.", "light": "Missed. All 16 energies were too low, by 0.45 eV on average (17%; DD-r²SCAN's missed by 12% and HISS's by 11%) and by up to 1.3 in ZnO, though changes over 0.2 eV within a host all had the right sign. Ten widths in GaN were within 11% on average, but their order was unreliable.", "cross_sections": "Missed badly. 30 of 44 got a value. The 16 that release under three times their relaxation energy were off by a median factor of 10, and by up to 10⁵. The other 14 were off by a median factor of about 6,000, and by up to 10¹⁰ or more, nearly all too low, as were all 7 at attractive centres.", "barriers": "Missed. The cross-sections' own had a value for only 11, which missed by 0.02 eV on average, or as much as their size. Of the 16 classical barriers on the curves, 8 were under 0.1 eV, and the rest were 0.12 to 2.3 eV. So a high barrier or a small cross-section here doesn't show that the real capture is slow."}, "known_error": "A random sample, of 69 levels of 25 defects, was repeated in HSE06 in a cell about twice as large, at one k-point. In gaps over 2 eV the levels moved by 0.3% of the gap on average, the relaxation energies by 1.5% of their mean and the barriers by 5% of theirs. In narrower gaps those were 1.3%, 7% and 27%, the last mostly in a few cases. Cross-sections typically moved under twofold, but at worst by over 10⁵ (in Ge). By the later, fuller set of those repeats, about one in nine distances between the minima, and one in seven Huang–Rhys factors, moved by 10% or more. Searching 26 crossings in all coordinates changed their barriers by about 20% of their mean, and lowered 5 by over 0.1 eV. In a small cell, VASP's HSE06 repeated 172 sums of the two relaxation energies to 0.3% of their mean in the wider gaps, and to 0.5% in the narrower. In one more it ended in another electronic state, and was 55% higher. A barrier that rests on an extended curve is rough. Searching 61 defects again, with three times the random moves, found a lower state at 7 of their 183 stable charges (4%).", "definitions": "Q is the mass-weighted distance along the straight line from the higher charge's minimum (x = 0) to the lower's (x = 1). A charge's relaxation energy is its energy at the other's structure above its own minimum. Its phonon energy is from the cell's curvature along Q about that minimum, and its Huang–Rhys factor counts the phonons in its relaxation. A barrier on the curves is the least classical energy at which the two states meet, with the carrier at its band's edge. Tunnelling or a crossing off the line can make a real activation energy far lower, and a repulsive centre's field adds to it. Marcus's is (released − λ)²/4λ, for the mean relaxation energy λ, where the two are within twofold. A capture is inverted if it releases more than the final charge's relaxation energy. Light's energies are vertical ones, between the level and that band's edge. They're given where they lie in the gap and both charges keep the carrier on the defect, and don't show that it glows. A width is at half height, for a Gaussian. It takes one vibration along the line for all those in the cell, and so is narrower than they would give wherever soft and stiff ones both take part. A cross-section is for direct capture by many phonons alone, into one final structure, and is the coefficient over √(3kT/m), with the density-of-states mass. It leaves out capture through excited or hydrogen-like states, other vibrations, Auger capture and light, so a real one can be far larger. The carrier is taken to be in its band, though many oxides trap holes by themselves. A host's atom between the sites, with an empty site beside it, has sometimes just swung aside by about 1 Å, with its bonds whole. A small v is a vacancy.", "notes_with_values_in_HSE06_unless_they_name_another_method": ["In this host HSE06 traps a hole with no defect, about 0.12 eV from its band's edge. So a defect binds one only by as much as its level is deeper than that.", "Some of these results are doubtful; see the notes after them."], "band_gap_eV": {"HSE06": 2.6, "DD-r²SCAN": 3.52, "HISS": 3.55, "r²SCAN": 1.67}, "level_above_valence_band_eV": {"HSE06": 2.26, "DD-r²SCAN": 2.8, "HISS": 2.89, "r²SCAN": 1.49}, "distance_between_the_minima_u½Å": {"HSE06": 3.71, "DD-r²SCAN": 3.68, "HISS": 4.02, "r²SCAN": 3.14}, "longest_move_of_an_atom_Å": {"HSE06": 0.26, "DD-r²SCAN": 0.27, "HISS": 0.3, "r²SCAN": 0.21}, "part_of_each_relaxation_energy_from_ions_beyond_the_cell_eV": 0.22, "states": [{"charge": 2, "net_spin_μB": 1, "structure_in_HSE06": "One F lies on a 4-fold site of O, with 4 In at 2.23 to 2.41 Å and 5 O at 2.75 to 2.82 Å. A 4-fold site of O is empty, 3.60 Å from the F.", "relaxation_energy_eV": {"HSE06": 0.72, "DD-r²SCAN": 0.81, "HISS": 0.95, "r²SCAN": 0.54}, "phonon_energy_meV": {"HSE06": 14, "DD-r²SCAN": 18, "HISS": 18, "r²SCAN": 13}, "Huang_Rhys_factor": {"HSE06": 37.0, "DD-r²SCAN": 37.0, "HISS": 44.0, "r²SCAN": 27.0}}, {"charge": 1, "net_spin_μB": 0, "structure_in_HSE06": "One F lies on a 4-fold site of O, with 4 In at 2.20 to 2.58 Å and 5 O at 2.72 to 2.84 Å. A 4-fold site of O is empty, 3.62 Å from the F.", "relaxation_is_a_rough_one_from_an_extended_curve_in": "HSE06, DD-r²SCAN, HISS and r²SCAN", "relaxation_energy_eV": {"HSE06": 0.53, "DD-r²SCAN": 0.54, "HISS": 0.63, "r²SCAN": 0.36}, "phonon_energy_meV": {"HSE06": 15, "DD-r²SCAN": 17, "HISS": 18, "r²SCAN": 13}, "Huang_Rhys_factor": {"HSE06": 24.0, "DD-r²SCAN": 22.0, "HISS": 26.0, "r²SCAN": 14.0}}], "electron_capture": {"reaction": "F_O–v_O(+2) + e⁻ → F_O–v_O(+1)", "centre": "attractive", "energy_released_eV": {"HSE06": 0.34, "DD-r²SCAN": 0.72, "HISS": 0.66, "r²SCAN": 0.18}, "barrier_rests_on_an_extended_curve_in": "HSE06, DD-r²SCAN, HISS and r²SCAN", "barrier_on_the_curves_eV": {"HSE06": 0.02, "DD-r²SCAN": 0.02, "HISS": 0.0, "r²SCAN": 0.03}, "Marcus's_barrier_eV": {"HSE06": 0.03, "DD-r²SCAN": 0.0, "HISS": 0.01, "r²SCAN": 0.04}, "absorbed_light_that_frees_the_carrier_eV": {"HSE06": 1.06, "DD-r²SCAN": 1.53, "HISS": 1.6, "r²SCAN": 0.72}, "doubts_on_the_cross_section": "A value over 2.0e-13 cm² passes what s-wave scattering allows at 300 K, so it only shows that the capture is very fast.", "direct_multiphonon_cross_section_at_300_K_cm²": {"HSE06": 4.2e-12, "DD-r²SCAN": 7.1e-12, "HISS": 1.1e-11, "r²SCAN": 3.3e-12}, "its_range_among_the_hybrids_in_decades": 0.4, "in_HSE06": {"coupling_eV_per_u½Å": 0.17, "coupling_taken_at": "F_O–v_O(+1)", "Sommerfeld_factor_at_300_K": 14.0, "coefficient_at_300_K_cm³_per_s": 0.00011, "cross_section_cm²": {"150 K": 9e-12, "450 K": 2.7e-12}, "its_activation_energy_near_300_K_eV": -0.03}}, "hole_capture": {"reaction": "F_O–v_O(+1) + h⁺ → F_O–v_O(+2)", "centre": "repulsive", "energy_released_eV": {"HSE06": 2.26, "DD-r²SCAN": 2.8, "HISS": 2.89, "r²SCAN": 1.49}, "Marcus's_barrier_eV": {"HSE06": 1.08, "DD-r²SCAN": 1.67, "HISS": 1.39, "r²SCAN": 0.6}, "emitted_light_eV": {"HSE06": 1.55, "DD-r²SCAN": 1.99, "HISS": 1.94, "r²SCAN": 0.95}, "its_width_at_0_K_eV": {"HSE06": 0.39, "DD-r²SCAN": 0.41, "HISS": 0.43, "r²SCAN": 0.36}, "doubts_on_the_cross_section": "In HSE06 the capture releases over three times its relaxation energy, where one vibration gives far too little, and other routes usually take over. The coupling along the line is very weak, as it is where symmetry forbids it, so other vibrations, or a band just past the edge, may carry the capture. A point charge overstates the repulsion of so heavy or weakly screened a carrier.", "direct_multiphonon_cross_section_at_300_K_cm²": {"HSE06": "under 1e-24", "DD-r²SCAN": "under 1e-24", "HISS": "under 1e-24", "r²SCAN": "under 1e-24"}, "in_HSE06": {"coupling_eV_per_u½Å": 0.0012, "coupling_taken_at": "F_O–v_O(+1)", "Sommerfeld_factor_at_300_K": 3.1e-06}}, "agreement_between_methods": {"the_level_lies": {"in the gap's upper half": "HSE06, DD-r²SCAN, HISS and r²SCAN"}, "the_lower_barrier_on_the_curves_is": {"the electron's": "HSE06, DD-r²SCAN, HISS and r²SCAN"}, "the_electron's_capture_is": {"not inverted": "HSE06 and r²SCAN", "inverted": "DD-r²SCAN and HISS"}, "the_hole's_capture_is": {"inverted": "HSE06, DD-r²SCAN, HISS and r²SCAN"}, "range_of_λ_among_the_hybrids_as_percent_of_its_mean": 24}, "atoms_in_HSE06": {"orbital_that_takes_the_carrier": "By Löwdin's projections at x = 0.5 and one k-point, which can make like atoms differ, it has 17% on In1 (mostly p), 8% on In4 (mostly p), 6% on O1 (mostly p) and 5% on O7 (mostly p), and 15% on the half of the atoms that is furthest from the defect.", "bonds_and_near_distances_that_change_most_Å_from_+2_to_+1": ["In4–In1 3.884 → 3.489", "In7–In1 4.123 → 3.848", "In1–In5 3.492 → 3.286", "In1–F1 2.393 → 2.578", "O6–In1 2.150 → 2.296", "In9–O1 2.366 → 2.269", "O1–In1 2.130 → 2.225", "O7–In8 2.317 → 2.223", "O7–In1 2.064 → 2.127"], "shortest_distances_between_a_vacancy's_neighbours_Å": ["In–In 3.49 → 3.29 (3.37 in the perfect crystal)", "In–In 3.52 → 3.42 (3.36 in the perfect crystal)", "In–In 3.60 → 3.48 (3.36 in the perfect crystal)", "In–In 3.61 → 3.53 (3.37 in the perfect crystal)", "In–In 3.88 → 3.49 (3.84 in the perfect crystal)", "In–In 4.12 → 3.85 (3.86 in the perfect crystal)"], "columns": "atom | place at x = 0, in Å from the defect's middle | move to x = 1, in Å | moments at x = 0 and 1, in μB | Bader charges likewise", "nearest_atoms": ["F1 | -1.39 1.13 -0.17 | 0.00 0.02 -0.04 | 0.01 0.00 | -0.82 -0.82", "In1 | 0.37 0.40 1.28 | 0.15 -0.21 -0.06 | 0.17 0.00 | 1.69 1.32", "In2 | -2.34 0.01 -1.85 | 0.01 0.00 0.01 | 0.01 0.00 | 1.99 1.99", "In3 | -2.28 2.70 1.22 | 0.04 -0.03 0.00 | 0.00 0.00 | 1.99 1.99", "In4 | 2.90 -2.55 1.18 | -0.09 0.10 0.00 | 0.10 0.00 | 1.82 1.73", "In5 | 2.89 0.11 -1.13 | -0.03 0.01 0.03 | 0.07 0.00 | 1.86 1.83", "In6 | -0.02 2.65 -1.44 | 0.01 0.01 0.01 | 0.01 0.00 | 1.97 1.97", "In7 | 0.54 -2.60 -1.54 | 0.02 0.06 0.06 | 0.07 0.00 | 1.87 1.84", "O1 | 1.38 1.45 -0.28 | 0.04 0.11 -0.01 | 0.06 0.00 | -1.29 -1.30", "O2 | 1.78 -1.09 -2.46 | 0.01 0.01 -0.03 | 0.03 0.00 | -1.30 -1.30", "O3 | 1.83 -3.77 -0.23 | -0.01 -0.03 0.01 | 0.03 0.00 | -1.30 -1.30", "O4 | 4.07 -1.48 -0.28 | 0.03 0.01 -0.01 | 0.03 0.00 | -1.30 -1.30", "O5 | -0.85 1.24 -2.86 | 0.01 0.01 -0.02 | 0.00 0.00 | -1.30 -1.30", "O6 | -0.89 1.63 2.50 | 0.05 -0.06 -0.06 | 0.00 0.00 | -1.31 -1.31", "O7 | -0.77 -1.15 2.04 | -0.07 -0.03 0.07 | 0.05 0.00 | -1.30 -1.30", "In8 | -2.26 0.07 3.32 | 0.03 0.00 -0.01 | 0.01 0.00 | 1.97 1.97", "In9 | 2.85 2.62 1.15 | -0.02 0.01 -0.02 | 0.01 0.00 | 1.97 1.97"]}, "curves_in_HSE06": {"columns": "x | Q in u½Å | the cell's energy in eV above its own minimum, of F_O–v_O(+2) | of F_O–v_O(+1). Brackets mark a point that the curve leaves out, as one charge's electrons are changing their state there or before it, and a dash one that wasn't obtained.", "points": ["-2.40 | -8.89 | 2.619 | –", "-1.91 | -7.09 | 1.439 | (1.847)", "-1.52 | -5.64 | 0.787 | (1.183)", "-0.58 | -2.16 | 0.093 | (0.394)", "0.00 | 0.00 | 0.000 | (0.197)", "0.25 | 0.93 | 0.024 | (0.129)", "0.50 | 1.85 | 0.108 | 0.068", "0.75 | 2.78 | 0.262 | 0.020", "1.00 | 3.71 | 0.495 | 0.000", "1.69 | 6.27 | 1.586 | 0.237", "2.06 | 7.65 | 2.448 | 0.629", "2.52 | 9.33 | (3.730) | 1.422", "2.97 | 11.01 | (5.152) | 2.625"]}, "host_crystal": {"primitive_cell_Å": ["5.0785 5.0785 5.0785", "5.0785 -5.0785 -5.0785", "-5.0785 5.0785 -5.0785"], "supercell_matrix": [[-1, 1, 0], [-1, -1, -2], [-1, -2, -1]], "nearest_image_Å": 14.4, "means_over_directions_in_r²SCAN": {"optical_permittivity": 4.31, "static_permittivity": 10.5, "mean_longitudinal_optical_phonon_meV": 70}, "masses_of_one_band_and_valley_in_HSE06": {"electron": {"density_of_states": 0.22, "harmonic_mean": 0.22}, "hole": {"density_of_states": 5.0, "harmonic_mean": 4.4}}}, "notes_on_the_results": {"notes_with_values_in_HSE06_unless_they_name_another_method": ["In the search for starts this pair at +2 lay above its separated parts at every Fermi level, so there it isn't bound, and would last only while they can't move."]}, "run_times": ["HSE06 relaxation and search for lower electronic states in our DFT code, 3 runs (159 atoms): 22 to 27 s each on one H100.", "HSE06 in our DFT code: both charges' relaxations, the points of both curves, and the searches for lower electronic states (159 atoms): 195 s on one H100.", "HSE06 relaxation of the perfect supercell, and band edges in the primitive cell, in our DFT code (160 atoms): 18 s on one H200.", "HSE06 electron–phonon couplings with the band edges in our DFT code (159 atoms): 225 s on one H100.", "DD-r²SCAN in our DFT code: both charges' relaxations, the points of both curves, and the searches for lower electronic states (159 atoms): 292 s on one H100.", "DD-r²SCAN relaxation of the perfect supercell, and band edges in the primitive cell, in our DFT code (160 atoms): 16 s on one H100.", "HISS in our DFT code: both charges' relaxations, the points of both curves, and the searches for lower electronic states (159 atoms): 252 s on one H100.", "HISS relaxation of the perfect supercell, and band edges in the primitive cell, in our DFT code (160 atoms): 38 s on one H200.", "r²SCAN in our DFT code: both charges' relaxations, the points of both curves, and the searches for lower electronic states (159 atoms): 1,168 s on 32 vCPUs (Intel Xeon 6975P-C).", "r²SCAN relaxation of the perfect supercell, and band edges in the primitive cell, in our DFT code (160 atoms): 84 s on 32 vCPUs (Intel Xeon)."]}